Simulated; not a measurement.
{"formula": "NaPrTiO4", "space_group": "P4/nmm", "property": "Seebeck coefficient against doping and temperature", "of": {"carriers": "holes"}, "method": {"name": "Boltzmann equation at a constant relaxation time, on r²SCAN's bands with spin–orbit coupling", "program": "VASP 6.6.1 and BoltzTraP2 26.3.1", "known_error": "In our only tests with gaps over 1 eV in r²SCAN, on three oxides and TiCoSb, whose gaps reach 2.2 eV, it fell short of all 14 measured coefficients, typically by a third. Our checks add no k-points between the lines that a note describes, so a value can occasionally be off by several times what they show, above all where many bands cross near an edge, as in a supercell."}, "notes": ["The bands are VASP's, with its own PAW files, since our DFT code can't give spin–orbit coupling with the PAW files that we made to hold 4f in the core. So their gap without the coupling can differ from the ground state's.", "Each mass is that of one parabolic band with as many holes and the same conductivity or Seebeck coefficient.", "While one sign of carrier conducts, the coefficient depends on how the relaxation time changes with energy, and not on its length. The second set of values has scattering in proportion to the density of states, which in doped crystals missed measurements by more, nearly always falling short, and sometimes had the wrong sign.", "Doping only moves the Fermi level in the static crystal's bands, which is crude at 10²¹ per cm³. Phonon drag and polarons are left out, and whether the crystal can be so doped or so heated isn't calculated.", "The remaining notes are on the crystal's structure and ground state.", "Pr is calculated as trivalent, with its 4f electrons held in the core, so their moment and levels are left out. Its PAW file is pslibrary's, regenerated with an added f projector that was set by agreement with VASP.", "Pr's filled 4f level can really lie above the anions' bands, and narrow the gap greatly.", "The gap in r²SCAN is usually too narrow, unless a real 4f level lies inside it."], "caution": "Some of these results are doubtful; see the notes after them.", "values": {"net_doping_per_cm3": [1e+18, 1e+19, 1e+20, 1e+21], "seebeck_coefficient_microvolt_per_K": {"300 K": [764, 566, 369, 178], "600 K": [837, 639, 440, 244], "900 K": [876, 677, 479, 281]}, "seebeck_coefficient_with_scattering_by_density_of_states_microvolt_per_K": {"300 K": [734, 536, 341, 172], "600 K": [822, 624, 426, 231], "900 K": [859, 661, 462, 265]}, "seebeck_coefficient_by_axis_microvolt_per_K": {"a": {"300 K": [766, 568, 371, 180], "600 K": [838, 640, 442, 245], "900 K": [876, 678, 480, 282]}, "c": {"300 K": [694, 495, 295, 77], "600 K": [736, 538, 339, 136], "900 K": [782, 584, 385, 190]}}, "conductivity_over_relaxation_time_1e18_per_ohm_m_s": {"300 K": [0.0066, 0.066, 0.66, 6.1], "600 K": [0.006, 0.06, 0.6, 6.0], "900 K": [0.0059, 0.059, 0.59, 5.9]}, "conductivity_over_relaxation_time_by_axis_1e18_per_ohm_m_s": {"a": {"300 K": [0.0097, 0.097, 0.96, 9.0], "600 K": [0.009, 0.09, 0.89, 8.8], "900 K": [0.0088, 0.088, 0.88, 8.8]}, "c": {"300 K": [0.0005, 0.005, 0.049, 0.34], "600 K": [0.00022, 0.0022, 0.022, 0.17], "900 K": [0.00014, 0.0014, 0.013, 0.11]}}, "fermi_level_below_the_valence_band_top_eV": {"300 K": [-0.17, -0.11, -0.05, 0.02], "600 K": [-0.39, -0.27, -0.15, -0.02], "900 K": [-0.62, -0.45, -0.27, -0.08]}, "conductivity_mass_in_electron_masses": {"300 K": [4.2, 4.2, 4.3, 4.6], "600 K": [4.7, 4.7, 4.7, 4.7], "900 K": [4.8, 4.8, 4.8, 4.8]}, "seebeck_mass_in_electron_masses": {"300 K": [8.2, 8.2, 8.1, 7.9], "600 K": [7.2, 7.2, 7.1, 7.0], "900 K": [6.4, 6.4, 6.4, 6.3]}, "highest_power_factor_over_relaxation_time_1e10_W_per_m_K2_s": {"300 K": 19, "600 K": 36, "900 K": 47}, "doping_at_that_power_factor_per_cm3": {"300 K": 1e+21, "600 K": 1e+21, "900 K": 1e+21}, "seebeck_coefficient_at_that_power_factor_microvolt_per_K": {"300 K": 178, "600 K": 244, "900 K": 281}, "gap_of_these_bands_eV": 3.03}, "structure": {"origin_choice": 2, "cell": {"a": 3.734, "c": 13.087}, "sites": [["Na", "2c", 0.25, 0.25, 0.0826], ["Pr", "2c", 0.25, 0.25, 0.3903], ["Ti", "2c", 0.25, 0.25, 0.7749], ["O", "2c", 0.25, 0.25, 0.5715], ["O", "2c", 0.25, 0.25, 0.9081], ["O", "4f", 0.75, 0.25, 0.262]], "relaxed_in": "r²SCAN", "starting_structure": "a calculated one from the Materials Project"}, "ground_state": {"method": "r²SCAN", "program": "our DFT code", "energy_above_hull_meV_per_atom": 0, "magnetic_order_without_4f_moments": "none"}, "notes_on_the_results": {"notes": ["The bands have a gap of 3.03 eV, against a gap of 3.03 eV without spin–orbit coupling. The 4f electrons of Pr are held in the core. That leaves out their moments, which would scatter the carriers, and their levels, which may lie in the gap and trap them.", "The sums count the calculated bands' states within 1.2 eV of the band edges, with BoltzTraP2's limit on the Fermi function's argument (fd._FD_XMAX) set to 60. For the second set, our script finds the mean squared velocity at each energy in bins of 0.005 meV, on up to eight randomly shifted k-meshes.", "BoltzTraP2 interpolated the bands from 450 k-points that symmetry leaves distinct, and misses further points near the edges by about 1 meV. The crystal's lattice planes lie up to 13.1 Å apart, so each k-point near a band edge was put on a line of 16 across the zone, at right angles to those planes. As a check, the sums were repeated with lines of half as many, and with a Fourier series that is smoother from one line to the next, each time with other random shifts. That changes the given tables of Seebeck coefficients and conductivities by 1% or less, with a coefficient's size taken as at least 86 μV/K and at most 500.", "The values without an axis are for grains of all orientations side by side. It can conduct under 5% as well along c as it does at best, so the coefficient there is of little use.", "The highest power factor is sought among the dopings of 10¹⁷ to 10²¹ per cm³ that give the coefficient the carriers' own sign, and leave the Fermi level within 0.5 eV of the gap. At 300, 600 and 900 K it is still rising at one of those limits."]}, "run_times": {"this_property": ["VASP, r²SCAN single point, 2 runs (14 atoms): 2.5 min (32 k-points, light settings) and 7.5 min (128 k-points) on 4 vCPUs (AMD EPYC).", "VASP, r²SCAN single point with band energies (14 atoms, 50 k-points, bands at 60 k-points): 9.1 min on 4 vCPUs (AMD EPYC).", "VASP, r²SCAN+SOC single point with band energies, 5 runs (14 atoms, 50 k-points): from 13 min (bands at 24 k-points) to 35 min (bands at 165 k-points) on 16 vCPUs, summing to 2.1 h.", "BoltzTraP2, band interpolation and Boltzmann transport, 3 runs (14 atoms, 26 bands): from 43 s (247 irreducible k-points) to 54 s (450 irreducible k-points) on 4 vCPUs (AMD EPYC), summing to 2.5 min.", "Together these used 35 vCPU-hours."]}}